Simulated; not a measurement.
{"formula": "CoTeO4", "space_group": "P2_1/c", "property": "infrared spectrum", "method": {"name": "r²SCAN+U (U = 2.3 eV on Co), from the harmonic vibrations at Γ and the Born charges, with those charges from Berry phases, and with the electronic permittivity in HSE06", "program": "dft", "known_error": "In our tests of r²SCAN on 200 measured infrared and Raman lines of 41 crystals, half of the frequencies were within 1.6% and nine in ten within 7%, soft ones worst, but no intensity was compared with a measurement; none of those tests was on a magnet."}, "notes": ["In our tests HSE06's electronic permittivity was 5% below the measured one in MnO, and 7 to 25% below PBEsol+U's in four oxides.", "By symmetry, the optical modes are 6Ag + 6Bg, seen in Raman spectra alone; and 11Au + 10Bu, seen in infrared spectra alone.", "Only a few kinds of bond are examined in naming a mode's motion, so it may also stretch others.", "The lines are at their harmonic, transverse frequencies. Stability away from Γ wasn't calculated. Intensities are areas, averaged over directions and for a mole of the formula as it's written. A relative one has the largest as 100, and is null where symmetry forbids the line. Brackets give the direction of the field that is absorbed. Only the main shares of the kinetic energy are given.", "The values leave out spin–orbit coupling.", "The remaining notes are on the crystal's structure and ground state.", "In our tests on oxides, the gap in r²SCAN with a U missed measured ones by 0.5 eV on average, and was about as often too wide as too narrow.", "r²SCAN+U can choose the wrong magnetic order, or give one to a crystal that really has none."], "caution": "Some of these results are doubtful; see the notes after them.", "values": {"infrared_active_lines": 21, "strongest_line_cm-1": 638, "its_intensity_km_per_mol": 627, "total_intensity_km_per_mol": 4084, "highest_polar_longitudinal_frequency_cm-1": 763, "lines": [{"frequency_cm-1": 113, "symmetry": "Ag", "relative_intensity": null, "raman_active": true, "kinetic_energy": "O 100%"}, {"frequency_cm-1": 148, "symmetry": "Au (∥ b)", "relative_intensity": 0, "raman_active": false, "kinetic_energy": "Te 47%, Co 44%"}, {"frequency_cm-1": 149, "symmetry": "Bu (⊥ b)", "relative_intensity": 3, "raman_active": false, "kinetic_energy": "Co 63%, Te 30%"}, {"frequency_cm-1": 162, "symmetry": "Au (∥ b)", "relative_intensity": 0, "raman_active": false, "kinetic_energy": "Co 65%, Te 30%"}, {"frequency_cm-1": 171, "symmetry": "Bu (⊥ b)", "relative_intensity": 2, "raman_active": false, "kinetic_energy": "Co 79%, Te 18%"}, {"frequency_cm-1": 187, "symmetry": "Au (∥ b)", "relative_intensity": 3, "raman_active": false, "kinetic_energy": "Co 69%, Te 23%"}, {"frequency_cm-1": 246, "symmetry": "Au (∥ b)", "relative_intensity": 5, "raman_active": false, "kinetic_energy": "O 42%, Co 33%, Te 25%"}, {"frequency_cm-1": 248, "symmetry": "Bu (⊥ b)", "relative_intensity": 55, "raman_active": false, "kinetic_energy": "O 67%, Co 17%, Te 16%"}, {"frequency_cm-1": 266, "symmetry": "Ag", "relative_intensity": null, "raman_active": true, "kinetic_energy": "O 100%"}, {"frequency_cm-1": 267, "symmetry": "Bg", "relative_intensity": null, "raman_active": true, "kinetic_energy": "O 100%"}, {"frequency_cm-1": 277, "symmetry": "Au (∥ b)", "relative_intensity": 80, "raman_active": false, "kinetic_energy": "O 79%"}, {"frequency_cm-1": 277, "symmetry": "Bu (⊥ b)", "relative_intensity": 28, "raman_active": false, "kinetic_energy": "O 51%, Te 25%, Co 24%"}, {"frequency_cm-1": 291, "symmetry": "Au (∥ b)", "relative_intensity": 16, "raman_active": false, "kinetic_energy": "O 55%, Te 24%, Co 20%"}, {"frequency_cm-1": 302, "symmetry": "Bu (⊥ b)", "relative_intensity": 4, "raman_active": false, "kinetic_energy": "O 52%, Te 35%"}, {"frequency_cm-1": 325, "symmetry": "Bu (⊥ b)", "relative_intensity": 54, "raman_active": false, "kinetic_energy": "Co 47%, O 28%, Te 25%"}, {"frequency_cm-1": 347, "symmetry": "Au (∥ b)", "relative_intensity": 6, "raman_active": false, "kinetic_energy": "Te 55%, Co 31%"}, {"frequency_cm-1": 363, "symmetry": "Ag", "relative_intensity": null, "raman_active": true, "kinetic_energy": "O 100%"}, {"frequency_cm-1": 389, "symmetry": "Bg", "relative_intensity": null, "raman_active": true, "kinetic_energy": "O 100%"}, {"frequency_cm-1": 397, "symmetry": "Bg", "relative_intensity": null, "raman_active": true, "kinetic_energy": "O 100%"}, {"frequency_cm-1": 445, "symmetry": "Bu (⊥ b)", "relative_intensity": 76, "raman_active": false, "kinetic_energy": "O 83%"}, {"frequency_cm-1": 480, "symmetry": "Au (∥ b)", "relative_intensity": 0, "raman_active": false, "kinetic_energy": "O 93%"}, {"frequency_cm-1": 503, "symmetry": "Ag", "relative_intensity": null, "raman_active": true, "kinetic_energy": "O 100%"}, {"frequency_cm-1": 505, "symmetry": "Au (∥ b)", "relative_intensity": 30, "raman_active": false, "kinetic_energy": "O 89%"}, {"frequency_cm-1": 516, "symmetry": "Bu (⊥ b)", "relative_intensity": 63, "raman_active": false, "kinetic_energy": "O 76%, Te 23%"}, {"frequency_cm-1": 546, "symmetry": "Bg", "relative_intensity": null, "raman_active": true, "kinetic_energy": "O 100%"}, {"frequency_cm-1": 612, "symmetry": "Bg", "relative_intensity": null, "raman_active": true, "kinetic_energy": "O 100%", "motion": "stretches Te–O"}, {"frequency_cm-1": 628, "symmetry": "Ag", "relative_intensity": null, "raman_active": true, "kinetic_energy": "O 100%", "motion": "stretches Te–O"}, {"frequency_cm-1": 638, "symmetry": "Bu (⊥ b)", "relative_intensity": 100, "raman_active": false, "kinetic_energy": "O 93%", "motion": "stretches Te–O"}, {"frequency_cm-1": 655, "symmetry": "Au (∥ b)", "relative_intensity": 90, "raman_active": false, "kinetic_energy": "O 91%", "motion": "stretches Te–O"}, {"frequency_cm-1": 689, "symmetry": "Ag", "relative_intensity": null, "raman_active": true, "kinetic_energy": "O 100%", "motion": "stretches Te–O"}, {"frequency_cm-1": 723, "symmetry": "Bu (⊥ b)", "relative_intensity": 35, "raman_active": false, "kinetic_energy": "O 90%", "motion": "stretches Te–O"}, {"frequency_cm-1": 728, "symmetry": "Au (∥ b)", "relative_intensity": 0, "raman_active": false, "kinetic_energy": "O 90%", "motion": "stretches Te–O"}, {"frequency_cm-1": 754, "symmetry": "Bg", "relative_intensity": null, "raman_active": true, "kinetic_energy": "O 100%", "motion": "stretches Te–O"}]}, "structure": {"cell": {"a": 5.584, "b": 4.679, "c": 5.568, "beta": 112.35}, "sites": [["Co", "2a", 0, 0, 0], ["Te", "2d", 0.5, 0, 0.5], ["O", "4e", 0.1768, 0.1795, 0.3658], ["O", "4e", 0.3547, 0.7219, 0.6756]], "relaxed_in": "r²SCAN+U (U = 2.3 eV on Co)", "starting_structure": "a calculated one from the Materials Project"}, "ground_state": {"method": "r²SCAN+U", "program": "dft", "energy_above_hull_meV_per_atom": 0, "magnetic_order": "antiferromagnetic"}, "notes_on_the_results": {"notes": ["The second strongest line, at 655 cm⁻¹, is 90% as strong as the strongest, so a small error could make them change places.", "The Born charges, as means over directions and each element's atoms, are 2.28 for Co, 5.42 for Te and −1.93 for O. A line's dipole needn't follow from the mean Born charges, since their principal values run from 1.64 to 2.79 for Co, from 4.06 to 6.51 for Te and from −3.43 to −1.21 for O."]}, "run_times": {"this_property": ["r²SCAN+U finite-difference Γ-point phonons with their ground state (24 atoms, 105 k-points, spin-polarised): 27 min on 16 vCPUs (Intel Xeon).", "r²SCAN+U single point with Berry-phase polarisation, 19 runs (24 atoms, 224 k-points, spin-polarised): 41 s to 4.4 min each on 16 vCPUs, summing to 41 min.", "HSE06 single point (24 atoms, 36 k-points, spin-polarised): 11 min on 16 vCPUs (Intel Xeon).", "HSE06 DFPT permittivity and Born charges with their ground state (24 atoms, 36 k-points, further k-points of its own for the field's response, spin-polarised): 11 min on 32 vCPUs (AMD EPYC).", "Together these used 27 vCPU-hours."]}}